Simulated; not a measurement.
{"step": "CH3OH* → CH3* + OH*", "covered_by": "Me-amd*, 4 in the cell, or 2.5 a nm²", "abbreviations": {"Me-amd": "N,N'-dimethylacetamidinate, C4H9N2"}, "face": "Rh(111)", "about": "Part of a network of reactions for the thermal atomic layer deposition of Rh on itself. The slab was cut from the crystal at rev-vdW-DF2's lattice (a = 3.811 Å), and is 6.6 Å thick, with its lowest 50% of atoms held. In rev-vdW-DF2's tests of this slab with Cl, CO and an adatom, a finer k-mesh than the energies' moved an energy of adsorption by up to 0.01 eV (0.6%), a wider cell (where the site was the same) by 0.04 eV (2.1%), and more held layers by 0.06 eV (3.0%), where the percentages are of those energies' mean size. The clean slab has no moment in rev-vdW-DF2, but r²SCAN+rVV10 has a magnetic state that is 3 meV an atom lower, which isn't used.", "method": "Plane-wave PAW DFT in our DFT code. rev-vdW-DF2 made the structures and vibrations, from starts that learned potentials proposed, and r²SCAN+rVV10, optB88-vdW and RPBE are single points on those structures. optB88-vdW is close kin to rev-vdW-DF2, so their agreement shows little. RPBE has no dispersion, so it binds large fragments too weakly, to the slab and to each other. A star marks what is adsorbed. Energies are electronic, with no zero-point energy unless they say so. PET-MAD ran with D3 dispersion. The slab is Rh100, with its lowest 50 atoms held, in a cell of 1.57 nm² by 25 Å, with a dipole correction. Its k-mesh is 2×2 shifted for structures and 3×3 for energies, which are extrapolated from a Gaussian smearing of 0.2 eV. Each energy had a search for lower electronic states. rev-vdW-DF2's also tested for a magnet, and the other methods have spin only where it found one. In a bond or a structure the slab's atoms are marked (s) and the layer's (l), and z is from the slab's highest atom under the layer alone. Atoms count as bonded within 1.22 times the sum of their covalent radii plus 0.1 Å, and hollows of different stacking aren't told apart. Wavenumbers are with the slab held still, so by the reduced mass the stretch of a bond to one of its atoms is too low, by up to about half where that atom is much the lighter. The layer is held still too, so the stretch of a heavy atom's bond to one of its light atoms can be several times too low. The layer's copies are spectators, and whatever the equation names is added to them. Every structure has that same count, which stay whole on the slab but are arranged anew, and its energy is taken against the layer alone, as its own search arranged it, which needn't be the lowest way. What is added can squeeze the spectators into the rest of a small cell, which can cost more than on a wide face at this coverage. Only a metal atom that is added, bare or in a complex, may bond to spectators, and not if one of its ligands is their like. Any other bond to one counts as another species, and so as another step. Whether such a layer would form, or last at a process's temperature, isn't tested here. Each reactant and product is at its lowest found, in a cell of its own with the whole layer.", "the_layer_alone_in_rev-vdW-DF2": {"copies_by_their_bonds": {"N to 1 Rh (×2)": 4}}, "search": "The learned potential PET-MAD began 18 scans and 40 guesses with the bonds half made, tried tops in 112 further arrangements of the spectators, and refined the lowest. DFT tried 2 of its lowest paths, and a lower one may exist. Moves between sites, of the spectators too, are taken to be faster than the step.", "known_errors": ["Against 15 barriers of small molecules on Ru, Rh, Ir and NiAl, derived from measurements (three are those of functionals that match molecular beams, one of them RPBE), the mean absolute error was 0.41 eV (46% of the mean size) in rev-vdW-DF2, 0.50 (55%) in r²SCAN+rVV10, 0.35 (39%) in optB88-vdW and 0.16 (18%) in RPBE. On average rev-vdW-DF2 put the 7 from the gas 0.56 eV (77%) too low, the 5 splittings on the surface 0.29 eV (31%) too low and the 3 recombinations 0.28 eV (22%) too high. In rev-vdW-DF2, 29 differences between them of over 0.2 eV (0.87 on average) were 58% off, and 86% had the right sign. So rev-vdW-DF2 missed our pass mark (0.2 eV and 25%, with differences under 50% off and 85% right in sign). RPBE met it. Trends between faces are barely tested. No measured case had a halogen, a precursor or a large ligand, or was on Mo or a silicide.", "That check is of clean faces. Among spectators only two values were checked, water's binding among O on Ru and CO's barrier to burning among O on Rh (with 0.44 of a layer, against the measured 0.5), and the mean absolute error was 0.18 eV (20% of the mean size) in rev-vdW-DF2, 0.33 (37%) in r²SCAN+rVV10, 0.18 (21%) in optB88-vdW and 0.27 (30%) in RPBE. These are too few for a pass.", "A lower arrangement may exist. A fragment that is no step's reactant has seldom had such a start.", "Of 161 random states and tops on covered faces, a search twice as long from another seed found one lower by over 0.1 eV for 29 (18%), by 1.12 eV at most, and only a higher one for 25. It found one for 1 of the 2 that had none.", "In 14 random cases with no spin in the narrower cells, VASP's r²SCAN+rVV10 gave the saddles' heights over their two ends within 0.008 eV of this program's on average (1.0% of their mean size), and 0.04 eV at worst."], "outcome": "The top is a saddle that was converged on DFT's forces, with a negative curvature along its mode. DFT relaxations from its two sides gave the structures before and after it. Those could stop at 0.05 eV/Å, so either may be a shelf and no true minimum.", "top_above_the_reactants_eV": {"covered": {"rev-vdW-DF2": 1.93, "r²SCAN+rVV10": 1.95, "optB88-vdW": 1.93, "RPBE": 2.34, "range": "0.41 eV, 20% of their mean size (0.02 eV without RPBE)"}, "clean": {"rev-vdW-DF2": 1.83, "r²SCAN+rVV10": 1.92, "optB88-vdW": 1.83, "RPBE": 1.99}}, "top_above_the_free_molecule_eV": {"covered": {"rev-vdW-DF2": 1.19, "r²SCAN+rVV10": 1.13, "optB88-vdW": 1.08, "RPBE": 2.3, "range": "1.22 eV, 86% of their mean size (0.11 eV without RPBE)", "signs": "agree"}, "clean": {"rev-vdW-DF2": 1.17, "r²SCAN+rVV10": 1.1, "optB88-vdW": 1.13, "RPBE": 1.96}}, "top_above_the_products_eV": {"covered": {"rev-vdW-DF2": 2.04, "r²SCAN+rVV10": 2.33, "optB88-vdW": 1.91, "RPBE": 1.85, "range": "0.48 eV, 24% of their mean size (0.42 eV without RPBE)"}, "clean": {"rev-vdW-DF2": 2.03, "r²SCAN+rVV10": 2.35, "optB88-vdW": 1.91, "RPBE": 1.76}}, "reaction_energy_eV": {"covered": {"rev-vdW-DF2": -0.1, "r²SCAN+rVV10": -0.38, "optB88-vdW": 0.02, "RPBE": 0.5, "range": "0.88 eV, 352% of their mean size (0.40 eV without RPBE)", "signs": "differ, but only by RPBE's"}, "clean": {"rev-vdW-DF2": -0.21, "r²SCAN+rVV10": -0.43, "optB88-vdW": -0.08, "RPBE": 0.23}}, "rise_of_the_top_from_the_clean_face_eV": {"rev-vdW-DF2": 0.02, "r²SCAN+rVV10": 0.03, "optB88-vdW": -0.04, "RPBE": 0.34, "range": "0.38 eV, 353% of their mean size (0.07 eV without RPBE)", "signs": "differ, but only by RPBE's"}, "rates": {"about": "By transition-state theory, at kT/h over the highest in free energy of the top and the two sides, with no tunnelling, diffusion or count of equivalent paths. Where two fragments meet, a constant is per site, and is to be multiplied by both coverages. The adsorbate's atoms vibrate harmonically on a rigid slab, with imaginary modes and those under 50 cm⁻¹ raised to that, which understates the entropy of what is loosely bound. They leave out the layer's own vibrations and the entropy of its arrangements.", "°C": [200, 300, 400], "forward": {"rev-vdW-DF2_zero_point_change_to_the_top_eV": -0.14, "rev-vdW-DF2_prefactor_over_the_top_at_300_°C_per_s": "9.6e+11", "log10_rate_constant_per_s": {"rev-vdW-DF2": [-7.2, -3.8, -1.3], "r²SCAN+rVV10": [-7.4, -3.9, -1.5], "optB88-vdW": [-7.2, -3.7, -1.3], "RPBE": [-11.6, -7.4, -4.4], "range": [4.4, 3.7, 3.1], "range_without_RPBE": [0.2, 0.2, 0.2]}}, "backward": {"rev-vdW-DF2_zero_point_change_to_the_top_eV": 0.0, "rev-vdW-DF2_prefactor_over_the_top_at_300_°C_per_s": "3.2e+13", "log10_rate_constant_per_s": {"rev-vdW-DF2": [-8.2, -4.4, -1.7], "r²SCAN+rVV10": [-11.4, -7.0, -3.9], "optB88-vdW": [-6.9, -3.3, -0.7], "RPBE": [-6.2, -2.7, -0.3], "range": [5.2, 4.3, 3.6], "range_without_RPBE": [4.5, 3.7, 3.2]}}, "from_the_gas": {"about": "Of an ideal gas that is trapped at every collision, and then either leaves or takes this step, on 15 sites a nm². It assumes a free way to where the path begins, which may be a ready hole in the layer, so the real chance may be orders of magnitude lower.", "collisions_per_site_and_s_at_10_Pa": [14000.0, 13000.0, 12000.0], "log10_chance_per_collision_if_the_way_in_is_free": {"rev-vdW-DF2": [-15.2, -13.0, -11.4], "r²SCAN+rVV10": [-14.5, -12.4, -10.9], "optB88-vdW": [-14.0, -12.0, -10.6], "RPBE": [-27.0, -22.7, -19.7], "range": [13.0, 10.7, 9.1], "range_without_RPBE": [1.2, 1.0, 0.8]}}}, "in_rev-vdW-DF2": {"apart": {"CH3OH*": "no bond to the slab", "CH3*": "C to 3 Rh", "OH*": "O to 2 Rh"}, "along_the_path": {"before": {"eV_against_the_top_on_the_structures_mesh": -1.69, "parting_C1–O5_Å": 1.44, "bonded": "O to 1 Rh"}, "top": {"eV_against_the_top_on_the_structures_mesh": 0.0, "parting_C1–O5_Å": 2.12, "bonded": "O to 2 Rh"}, "after": {"eV_against_the_top_on_the_structures_mesh": -1.93, "parting_C1–O5_Å": 3.24, "bonded": "C to 3 Rh; O to 2 Rh"}}, "at_the_top": {"bonds_to_the_slab_Å": {"O5–Rh(s)": [2.14, 2.26]}, "own_bonds_Å": {"C1–H2": 1.09, "C1–H3": 1.09, "C1–H4": 1.09, "O5–H6": 0.99}, "bader_charge_e": -0.33, "bader_charges_e": {"C1": -0.04, "H2": 0.07, "H3": 0.02, "H4": 0.04, "O5": -0.93, "H6": 0.51}, "work_function_eV": {"the_layer_alone": 3.09, "with_it": 3.03}, "wavenumbers_cm-1": "474i 111 115 156 173 204 322 511 549 623 680 879 1337 1351 2954 3107 3160 3416", "to_the_nearest_spectators_Å": ["H6–H(l) 2.20", "H2–N(l) 2.47", "H6–H(l) 2.53"], "structure_Å": "C1 0.00 0.00 2.66; H2 0.98 0.19 2.20; H3 -0.02 -0.75 3.45; H4 -0.69 0.84 2.73; O5 -1.36 -1.26 1.62; H6 -2.13 -1.56 2.17; Rh(s) -0.80 -2.61 -0.10; Rh(s) -2.13 -0.27 -0.12; H(l) -2.10 -3.43 3.32; N(l) 3.33 -0.51 2.02; H(l) -3.36 0.33 3.32"}}, "notes": ["CH3OH* is bound differently on the clean face (O to 1 Rh), so the two faces' values are of unlike states.", "Some of the clean face's values are from a cell of another width."], "run_times": ["a search for a fragment's layers with the learned potential PET-MAD (220 atoms): 6,507 s on 16 vCPUs (AMD EPYC).", "anneals by molecular dynamics, and relaxations with a learned potential, and not DFT (160 atoms): 91 s on one shared H100.", "relaxations with a learned potential, and not DFT (160 atoms): 2 s on one shared H100.", "rev-vdW-DF2 relaxation of a slab in our DFT code, 4 runs (160 atoms): 304 to 665 s each on 16 vCPUs (AMD EPYC).", "rev-vdW-DF2 single point on a slab in our DFT code, with a search for lower electronic states, 3 runs (160 to 166 atoms): 145 to 1,406 s each on 16 vCPUs (AMD EPYC, Intel Xeon).", "a search for a fragment's poses with the learned potential PET-MAD (106 atoms): 303 s on 16 vCPUs (AMD EPYC).", "a search for a step's saddles with the learned potential PET-MAD, 2 runs (106 to 166 atoms): 2,370 to 6,041 s each on 16 vCPUs (AMD EPYC, Intel Xeon).", "a search for a fragment's poses among spectators with the learned potential PET-MAD (166 atoms): 754 s on 16 vCPUs (AMD EPYC).", "rev-vdW-DF2 search for a saddle and its ends in our DFT code, with the learned potential PET-MAD choosing the steps (166 atoms): 2,859 s on 16 vCPUs (Intel Xeon).", "r²SCAN+rVV10 single point on a slab in our DFT code, with a search for lower electronic states, 2 runs (160 to 166 atoms): 426 to 531 s each on 16 vCPUs (AMD EPYC, Intel Xeon).", "optB88-vdW single point on a slab in our DFT code, with a search for lower electronic states, 2 runs (160 to 166 atoms): 123 to 822 s each on 16 vCPUs (AMD EPYC, Intel Xeon).", "RPBE single point on a slab in our DFT code, with a search for lower electronic states, 2 runs (160 to 166 atoms): 109 to 175 s each on 16 vCPUs (AMD EPYC).", "rev-vdW-DF2 force constants of an adsorbate by finite differences in our DFT code (166 atoms): 2,343 s on 16 vCPUs (Intel Xeon)."]}